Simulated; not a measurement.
{"formula": "CeNI", "space_group": "P4/nmm", "property": "refractive index and optical absorption", "method": {"name": "r²SCAN with spin–orbit coupling, by independent particles, with the shift that would give HSE06's gap without the coupling, and without excitons, local fields or phonons", "program": "dft", "known_error": "In our tests it missed 15 measured gaps of compounds of Tl, Pb or Bi by 0.4 eV on average, mostly too low, and eight refractive indices were 4% too high."}, "notes": ["Each transition is smeared by 0.1 eV, which limits how well an onset is placed.", "Local fields would lower the index and the absorption most for light polarised perpendicular to its layers. In our tests on four layered semiconductors, that index less the one within the layers was 0.2 to 0.6 too high, so a large birefringence may be half the real one, and a small one many times too small or of the wrong sign. r²SCAN misplaces the f levels of Ce, so the transitions from or to them are unreliable.", "The remaining notes are on the crystal's structure and ground state.", "The gap in r²SCAN+rVV10 is typically 20 to 30% too narrow, by our tests.", "With spin–orbit coupling a gap in r²SCAN+rVV10 is usually too narrow, so it needn't be nearer the real one than the gap without."], "caution": "Some of these results are doubtful; see the notes after them.", "structure": {"origin_choice": 2, "cell": {"a": 3.997, "c": 9.188}, "sites": [["Ce", "2c", 0.25, 0.25, 0.1205], ["N", "2a", 0.75, 0.25, 0], ["I", "2c", 0.25, 0.25, 0.6694]], "relaxed_in": "r²SCAN+rVV10", "starting_structure": "a calculated one from the Alexandria database"}, "values": {"refractive_index_at_long_wavelengths": 2.74, "electronic_permittivity": 7.51, "refractive_index_at_589_nm": 3.41, "refractive_index_at_589_nm_by_polarisation": {"across c": 3.56, "along c": 3.11}, "birefringence_at_long_wavelengths": 0.233, "birefringence_at_589_nm": 0.452, "abbe_number": null, "onset_of_direct_absorption_at_1_per_μm_eV": 1.96, "onset_above_band_gap_eV": 0.03, "onset_of_direct_absorption_at_10_per_μm_eV": 2.32, "direct_absorption_at_589_nm_per_μm": 3.1, "efficiency_of_an_ideal_solar_cell_0.5_μm_thick_by_direct_absorption_percent": 23.0}, "ground_state": {"method": "r²SCAN+rVV10", "program": "dft", "energy_above_hull_meV_per_atom": 0, "magnetic_order": "none"}, "notes_on_the_results": {"notes": ["Every transition is moved up by 0.86 eV, which without the coupling would make the least direct gap 2.22 eV, as in HSE06. The coupling narrows r²SCAN's least direct gap by 0.29 eV, to 1.07 eV, which the shift makes 1.93 eV. It narrows r²SCAN's band gap by 0.29 eV, and the same change turns the 2.22 eV in HSE06 into 1.93 eV.", "The absorption at 589 nm is rough: near that height above the edge, a sum on this k-mesh without the coupling is up to 50% off the converged absorption. The absorption that is given below without the coupling is the converged one.", "Some polarisation reaches 1 per μm at 1.94 eV, and at 2.14 eV all of them do, a spread of 0.21 eV. By axis, it is first reached at 1.94 eV across c and 2.14 eV along c.", "Up to 9 eV, the mean ε₂, smoothed by 0.1 eV, has peaks of 9.0 at 2.9 eV and 7.7 at 7.6 eV.", "Light of 589 nm lies above the direct gap, so the index there is the real part of a complex one, which we haven't tested and which can change fast with the wavelength. The mean index rises by 0.3062 from 656 to 486 nm, for an Abbe number of 7.9, which doesn't count, since the crystal absorbs at or near those wavelengths.", "Sunlight (AM1.5G) offers 16.2 mA/cm² above the band gap of 1.93 eV, of which a film 500 nm thick on a mirror, with no reflection at its front, absorbs 15.3. With only the radiative loss of a perfect absorber with that gap, a film's efficiency would be 23.0%.", "Without the coupling, by the same functional and shift, absorption would reach 1 per μm at 2.22 eV, which is at its band gap of 2.22 eV; the spread between polarisations would be 0.22 eV; the index at 589 nm would be 3.28; a film's efficiency would be 17.6%."]}, "run_times": {"this_property": ["r²SCAN single point, 2 runs (6 atoms): 9 s (64 k-points) and 12 s (256 k-points) on 4 vCPUs (Intel Xeon).", "r²SCAN single point with band energies, 2 runs (6 atoms, 64 k-points): 6 s (bands at 4 k-points) and 18 s (bands at 63 k-points) on 4 vCPUs (Intel Xeon).", "HSE06 single point with band energies (6 atoms, 147 k-points, bands at 9 k-points): 1.7 min on 16 vCPUs (Intel Xeon).", "r²SCAN+SOC single point with band energies (6 atoms, 64 k-points, with a search for the band edges over many further k-points): 8 s on 16 vCPUs (Intel Xeon).", "r²SCAN+SOC single point with independent-particle optics (6 atoms, 128 k-points, 16,000-point k-mesh for the optics, 104 empty bands): 22 min on 32 vCPUs (Intel Xeon).", "r²SCAN single point with independent-particle optics (6 atoms, 128 k-points, 16,000-point k-mesh for the optics, 86 bands): 51 s on 16 vCPUs (Intel Xeon).", "r²SCAN single point with independent-particle optics (6 atoms, 100 k-points, 50-point k-mesh for the optics, 86 bands, k·p interpolation between the k-points): 42 s on 4 vCPUs (Intel Xeon).", "Together these used 12 vCPU-hours."]}}